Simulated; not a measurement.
{"formula": "Co3GeSb5", "space_group": "P2/m", "property": "Bader charges", "method": {"name": "r²SCAN, with Bader's analysis of the density", "program": "our DFT code", "known_error": "In our tests on over 100 crystals, our DFT code's and VASP's mean charges of an element differed by 0.01 e in the median, and by about 0.3 e at most, in perchlorates, where our DFT code's match a calculation with all the electrons."}, "notes": ["Sites are numbered by element in the order of the structure's list, and are given only where an element's atoms differ by 0.05 e or more.", "A Bader charge is not an oxidation state: in a salt it's usually smaller, and in an alloy it also counts how the atoms share the space.", "Our own script averages the atoms' charges, and gives any maximum of the density on a bond between two like atoms of a non-metal or metalloid to those atoms.", "Electrons between the atoms, as in an electride, count as an atom's unless the density has a maximum there.", "The values leave out spin–orbit coupling.", "The remaining notes are on the crystal's structure and ground state.", "r²SCAN puts the magnetic metals Cr, Fe and Co too low in energy beside many of their compounds, so one that has been made can seem unstable, most of all where that element is among its competing phases.", "r²SCAN can give a metal moments that are too large, or that the real one lacks, and can choose the wrong order."], "caution": "The crystal's structure or ground state is in some doubt; see the notes after the results.", "structure": {"cell": {"a": 5.632, "b": 3.235, "c": 19.17, "beta": 90.29}, "sites": [["Co", "1a", 0, 0, 0], ["Co", "1h", 0.5, 0.5, 0.5], ["Co", "2m", 0.0062, 0, 0.67], ["Co", "2n", 0.4912, 0.5, 0.8322], ["Ge", "2m", 0.1988, 0, 0.7858], ["Sb", "2m", 0.1822, 0, 0.1238], ["Sb", "2m", 0.194, 0, 0.4523], ["Sb", "2n", 0.3022, 0.5, 0.2833], ["Sb", "2n", 0.3061, 0.5, 0.9513], ["Sb", "2n", 0.3105, 0.5, 0.6206]], "relaxed_in": "r²SCAN", "starting_structure": "a calculated one from the Alexandria database"}, "values": {"mean_charges_e": {"Co": -0.15, "Ge": 0.04, "Sb": 0.08}, "charges_of_unlike_sites_e": {"Sb1": 0.03, "Sb2": 0.07, "Sb3": 0.12, "Sb4": 0.1, "Sb5": 0.09}, "mean_basin_volumes_Å3": {"Co": 13.3, "Ge": 19.1, "Sb": 23.2}}, "ground_state": {"method": "r²SCAN", "program": "our DFT code", "energy_above_hull_meV_per_atom": 99, "magnetic_order": "ferrimagnetic", "kind_of_order_is_decided_in_this_method": false}, "notes_on_the_results": {"notes": ["The remaining notes are on the crystal's structure and ground state.", "The magnetic order is undecided, since the lowest states are too close to rank with confidence."]}, "run_times": {"this_property": ["Our DFT code, r²SCAN single point with Bader charges (18 atoms, 264 k-points, spin-polarised): 2.7 min on 16 vCPUs (Intel Xeon)."]}}